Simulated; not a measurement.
{"property": "capture of carriers at a defect's level", "host": "α-Al₂O₃", "formula": "Al2O3", "space_group": "R-3c", "defect": "Hf on a site of Al next to Zr on a site of Al", "symbol": "Hf_Al–Zr_Al", "level": "(-1/-2)", "series": ["Capture at the levels of Hf_Al–Zr_Al in α-Al₂O₃", "Capture at the (-1/-2) level of Hf_Al in α-Al₂O₃, alone and with a neighbouring defect", "Capture at the (-1/-2) level of Zr_Al in α-Al₂O₃, alone and with a neighbouring defect"], "method": "Every value is calculated by DFT, and not measured, in our plane-wave PAW DFT code. Each is under its method's name: the screened hybrid HSE06; DD-r²SCAN, which is r²SCAN with a share of 1/ε∞ = 0.322 of unscreened exact exchange; the middle-range hybrid HISS; or plain r²SCAN, whose gap is too narrow. The cell has 190 sites, on r²SCAN's lattice, with one mean-value k-point and smooth cutoffs centred on 510 eV (HSE06 and HISS) and 540 eV (DD-r²SCAN and r²SCAN). Each charge's start came from a search of many sites, shapes and spins in r²SCAN and HSE06, on an earlier build. HSE06 relaxed those starts. To find two states that a downhill path joins, one charge's structure is then given the other charge and relaxed. Each method relaxed both states at those spins, and followed each along the line through the minima, with closed shells kept unpolarised. Lower electronic states were searched for at both minima's structures, and not at the other points. The points take a looser SCF tolerance than the default, which moved a test's energy by under 0.2 meV. Where the carrier leaves its orbital on the defect, the difference of the two curves is extended as a straight line. Levels have Kumagai and Oba's correction (Phys. Rev. B 89, 195205), and count from that method's own band edges. The ions beyond the cell are added, as a second vibration that a point charge displaces, to the relaxation energies, Huang–Rhys factors, light, barriers and cross-sections. Cross-sections follow Alkauskas, Yan and Van de Walle (Phys. Rev. B 90, 075202), on each method's anharmonic curves. All take HSE06's electron–phonon coupling with the bands within 26 meV of the edge, uncorrected for the cell's charge, and a point charge's Sommerfeld factor at HSE06's harmonic mean mass. That analysis is by our own code. There is no spin–orbit coupling, dispersion term, vibrational entropy or narrowing of the gap by vibrations.", "lab_check": {"result": "This kind missed most of the marks that were set before it was compared with measurements. Only its levels passed. The figures are HSE06's, mostly for Si, Ge and GaN, and no gate oxide or silicon nitride was checked.", "levels": "Passed in HSE06 and DD-r²SCAN, and missed in the other two. 55 of 57 were found, and missed by 0.13 eV on average (10% of the gap), and by up to 0.67. DD-r²SCAN's missed by 0.13, HISS's by 0.18 and r²SCAN's by 0.28. Differences within a host missed by 0.14 eV, which is 90% of their mean size, though those over 0.2 eV had the right sign in 93% of pairs. The only three in oxides (Ga₂O₃ and ZnO) were all about 0.4 eV too shallow (34 to 71% of their depth). HSE06's gaps of GaN and AlN are 8% too narrow, and the other hybrids' 5 to 16% too wide. Oxides' gaps may be further off.", "relaxation_energies": "Missed. 20 were too large by 0.17 eV on average (53% of the measured mean), as an offset and not a factor, and the other hybrids' were larger still. In GaN about 0.07 eV of that comes from how the measured ones are defined. Changes within a host were good to 28%, and those over 0.1 eV had the right sign in 96% of pairs. Ten phonon energies were 37% too low, largely as they leave out the ions beyond the cell.", "light": "Missed. All 16 energies were too low, by 0.45 eV on average (17%; DD-r²SCAN's missed by 12% and HISS's by 11%) and by up to 1.3 in ZnO, though changes over 0.2 eV within a host all had the right sign. Ten widths in GaN were within 11% on average, but their order was unreliable.", "cross_sections": "Missed badly. 30 of 44 got a value. The 16 that release under three times their relaxation energy were off by a median factor of 10, and by up to 10⁵. The other 14 were off by a median factor of about 6,000, and by up to 10¹⁰ or more, nearly all too low, as were all 7 at attractive centres.", "barriers": "Missed. The cross-sections' own had a value for only 11, which missed by 0.02 eV on average, or as much as their size. Of the 16 classical barriers on the curves, 8 were under 0.1 eV, and the rest were 0.12 to 2.3 eV. So a high barrier or a small cross-section here doesn't show that the real capture is slow."}, "known_error": "A random sample, of 69 levels of 25 defects, was repeated in HSE06 in a cell about twice as large, at one k-point. In gaps over 2 eV the levels moved by 0.3% of the gap on average, the relaxation energies by 1.5% of their mean and the barriers by 5% of theirs. In narrower gaps those were 1.3%, 7% and 27%, the last mostly in a few cases. Cross-sections typically moved under twofold, but at worst by over 10⁵ (in Ge). By the later, fuller set of those repeats, about one in nine distances between the minima, and one in seven Huang–Rhys factors, moved by 10% or more. Searching 26 crossings in all coordinates changed their barriers by about 20% of their mean, and lowered 5 by over 0.1 eV. In a small cell, VASP's HSE06 repeated 172 sums of the two relaxation energies to 0.3% of their mean in the wider gaps, and to 0.5% in the narrower. In one more it ended in another electronic state, and was 55% higher. A barrier that rests on an extended curve is rough. Searching 61 defects again, with three times the random moves, found a lower state at 7 of their 183 stable charges (4%).", "definitions": "Q is the mass-weighted distance along the straight line from the higher charge's minimum (x = 0) to the lower's (x = 1). A charge's relaxation energy is its energy at the other's structure above its own minimum. Its phonon energy is from the cell's curvature along Q about that minimum, and its Huang–Rhys factor counts the phonons in its relaxation. A barrier on the curves is the least classical energy at which the two states meet, with the carrier at its band's edge. Tunnelling or a crossing off the line can make a real activation energy far lower, and a repulsive centre's field adds to it. Marcus's is (released − λ)²/4λ, for the mean relaxation energy λ, where the two are within twofold. A capture is inverted if it releases more than the final charge's relaxation energy. Light's energies are vertical ones, between the level and that band's edge. They're given where they lie in the gap and both charges keep the carrier on the defect, and don't show that it glows. A width is at half height, for a Gaussian. It takes one vibration along the line for all those in the cell, and so is narrower than they would give wherever soft and stiff ones both take part. A cross-section is for direct capture by many phonons alone, into one final structure, and is the coefficient over √(3kT/m), with the density-of-states mass. It leaves out capture through excited or hydrogen-like states, other vibrations, Auger capture and light, so a real one can be far larger. The carrier is taken to be in its band, though many oxides trap holes by themselves. A host's atom between the sites, with an empty site beside it, has sometimes just swung aside by about 1 Å, with its bonds whole. A small v is a vacancy.", "band_gap_eV": {"HSE06": 8.11, "DD-r²SCAN": 10.15, "HISS": 9.45, "r²SCAN": 7.15}, "level_above_valence_band_eV": {"HSE06": 7.78, "DD-r²SCAN": 9.03, "HISS": 8.6, "r²SCAN": 7.01}, "distance_between_the_minima_u½Å": {"HSE06": 3.52, "DD-r²SCAN": 3.5, "HISS": 3.59, "r²SCAN": 3.36}, "longest_move_of_an_atom_Å": {"HSE06": 0.41, "DD-r²SCAN": 0.42, "HISS": 0.43, "r²SCAN": 0.39}, "part_of_each_relaxation_energy_from_ions_beyond_the_cell_eV": 0.39, "states": [{"charge": -1, "net_spin_μB": 1, "structure_in_HSE06": "One Hf lies on a 6-fold site of Al, with 6 O at 2.06 to 2.21 Å and 1 Zr at 2.56 Å. One Zr lies on a 6-fold site of Al, with 6 O at 2.08 to 2.23 Å and 1 Hf at 2.56 Å. Those two atoms are 2.56 Å apart.", "relaxation_energy_eV": {"HSE06": 1.21, "DD-r²SCAN": 1.27, "HISS": 1.3, "r²SCAN": 1.17}, "phonon_energy_meV": {"HSE06": 36, "DD-r²SCAN": 37, "HISS": 37, "r²SCAN": 36}, "Huang_Rhys_factor": {"HSE06": 26.0, "DD-r²SCAN": 27.0, "HISS": 28.0, "r²SCAN": 25.0}}, {"charge": -2, "net_spin_μB": 0, "structure_in_HSE06": "One Hf lies on a 6-fold site of Al, with 6 O at 2.08 to 2.24 Å and 1 Zr at 2.51 Å. One Zr lies on a 6-fold site of Al, with 6 O at 2.13 to 2.25 Å, 1 Hf at 2.51 Å and 1 Al at 2.69 Å. Those two atoms are 2.51 Å apart.", "relaxation_energy_eV": {"HSE06": 1.1, "DD-r²SCAN": 1.14, "HISS": 1.14, "r²SCAN": 1.06}, "phonon_energy_meV": {"HSE06": 32, "DD-r²SCAN": 33, "HISS": 33, "r²SCAN": 31}, "Huang_Rhys_factor": {"HSE06": 26.0, "DD-r²SCAN": 26.0, "HISS": 26.0, "r²SCAN": 25.0}}], "electron_capture": {"reaction": "Hf_Al–Zr_Al(-1) + e⁻ → Hf_Al–Zr_Al(-2)", "centre": "repulsive", "energy_released_eV": {"HSE06": 0.33, "DD-r²SCAN": 1.12, "HISS": 0.85, "r²SCAN": 0.14}, "barrier_on_the_curves_eV": {"DD-r²SCAN": 0.0, "HISS": 0.03}, "Marcus's_barrier_eV": {"HSE06": 0.15, "DD-r²SCAN": 0.0, "HISS": 0.03, "r²SCAN": 0.21}, "absorbed_light_that_frees_the_carrier_eV": {"HSE06": 1.54, "DD-r²SCAN": 2.39, "HISS": 2.14, "r²SCAN": 1.31}, "direct_multiphonon_cross_section_at_300_K_cm²": {"HSE06": 9e-20, "DD-r²SCAN": 8.8e-17, "HISS": 4.6e-17, "r²SCAN": 4.1e-21}, "its_range_among_the_hybrids_in_decades": 3.0, "in_HSE06": {"coupling_eV_per_u½Å": 0.022, "coupling_taken_at": "Hf_Al–Zr_Al(-2)", "Sommerfeld_factor_at_300_K": 0.011, "coefficient_at_300_K_cm³_per_s": 1.7e-12, "cross_section_cm²": {"150 K": 8.2e-22, "450 K": 8.3e-19}, "its_activation_energy_near_300_K_eV": 0.16}}, "hole_capture": {"reaction": "Hf_Al–Zr_Al(-2) + h⁺ → Hf_Al–Zr_Al(-1)", "centre": "attractive", "energy_released_eV": {"HSE06": 7.78, "DD-r²SCAN": 9.03, "HISS": 8.6, "r²SCAN": 7.01}, "barrier_on_the_curves_eV": {"HSE06": "over 2.5", "DD-r²SCAN": "over 2.5", "HISS": "over 2.5", "r²SCAN": "over 2.5"}, "Marcus's_barrier_eV": {"HSE06": "over 2.5", "DD-r²SCAN": "over 2.5", "HISS": "over 2.5", "r²SCAN": "over 2.5"}, "emitted_light_eV": {"HSE06": 6.58, "DD-r²SCAN": 7.76, "HISS": 7.3, "r²SCAN": 5.84}, "its_width_at_0_K_eV": {"HSE06": 0.54, "DD-r²SCAN": 0.55, "HISS": 0.55, "r²SCAN": 0.55}, "doubts_on_the_cross_section": "In HSE06 the capture releases over three times its relaxation energy, where one vibration gives far too little, and other routes usually take over. An attractive centre often captures much faster through its hydrogen-like states.", "direct_multiphonon_cross_section_at_300_K_cm²": {"HSE06": "under 1e-24", "DD-r²SCAN": "under 1e-24", "HISS": "under 1e-24", "r²SCAN": "under 1e-24"}, "in_HSE06": {"coupling_eV_per_u½Å": 0.029, "coupling_taken_at": "Hf_Al–Zr_Al(-1)", "Sommerfeld_factor_at_300_K": 31.0}}, "agreement_between_methods": {"the_level_lies": {"in the gap's upper half": "HSE06, DD-r²SCAN, HISS and r²SCAN"}, "the_lower_barrier_on_the_curves_is": {"the electron's": "HSE06, DD-r²SCAN, HISS and r²SCAN"}, "the_electron's_capture_is": {"not inverted": "HSE06, DD-r²SCAN, HISS and r²SCAN"}, "the_hole's_capture_is": {"inverted": "HSE06, DD-r²SCAN, HISS and r²SCAN"}, "range_of_λ_among_the_hybrids_as_percent_of_its_mean": 5}, "atoms_in_HSE06": {"orbital_that_takes_the_carrier": "By Löwdin's projections at x = 0.5 and one k-point, which can make like atoms differ, it has 44% on Zr1 (mostly d) and 40% on Hf1 (mostly d), and 0% on the half of the atoms that is furthest from the defect.", "bonds_and_near_distances_that_change_most_Å_from_-1_to_-2": ["Al2–O11 1.986 → 2.399", "O12–Al2 1.943 → 2.267", "O1–Al1 1.977 → 1.877", "O1–Al3 1.885 → 1.797", "O3–Zr1 2.083 → 2.159", "O12–Al4 1.963 → 1.888"], "columns": "atom | place at x = 0, in Å from the defect's middle | move to x = 1, in Å | moments at x = 0 and 1, in μB | Bader charges likewise", "nearest_atoms": ["Hf1 | 0.02 -1.26 0.22 | 0.06 0.04 0.02 | 0.29 0.00 | 1.97 1.51", "Zr1 | -0.02 1.26 -0.22 | 0.12 0.01 0.08 | 0.39 0.00 | 1.73 1.60", "O1 | 1.85 -1.49 1.12 | 0.04 -0.18 0.02 | 0.02 0.00 | -1.66 -1.70", "O2 | -0.88 0.18 1.41 | -0.05 0.02 -0.01 | 0.03 0.00 | -1.60 -1.61", "O3 | -1.89 1.47 -1.10 | 0.06 -0.01 0.02 | 0.03 0.00 | -1.67 -1.68", "O4 | 0.89 -0.26 -1.39 | -0.05 0.01 -0.06 | 0.04 0.00 | -1.61 -1.62", "O5 | -1.56 -1.48 -1.19 | 0.01 0.03 0.01 | 0.03 0.00 | -1.66 -1.67", "O6 | -1.06 -2.86 1.17 | 0.01 0.01 0.00 | 0.01 0.00 | -1.68 -1.68", "O7 | 1.56 1.47 1.23 | 0.03 0.29 0.11 | 0.03 0.00 | -1.67 -1.69", "O8 | 1.08 2.88 -1.15 | 0.01 0.03 -0.02 | 0.01 0.00 | -1.69 -1.69", "O9 | 0.82 -2.75 -1.20 | 0.00 -0.01 0.01 | 0.00 0.00 | -1.68 -1.68", "O10 | -0.83 2.72 1.24 | -0.02 0.02 0.02 | 0.00 0.00 | -1.68 -1.69", "Al1 | 2.42 -2.78 -0.27 | -0.01 -0.05 0.02 | 0.00 0.00 | 2.58 2.58", "Al2 | 2.42 0.04 1.97 | -0.25 0.04 -0.33 | 0.01 0.00 | 2.59 2.49", "Al3 | 2.41 -2.75 2.41 | 0.04 -0.02 0.04 | 0.00 0.00 | 2.59 2.59", "O11 | 3.12 -1.27 3.29 | 0.01 -0.06 0.04 | 0.00 0.00 | -1.72 -1.71", "O12 | 3.14 1.25 3.30 | -0.01 0.01 0.01 | 0.00 0.00 | -1.73 -1.72", "Al4 | 2.38 -0.01 4.59 | 0.02 -0.01 -0.10 | 0.00 0.00 | 2.59 2.59"]}, "curves_in_HSE06": {"columns": "x | Q in u½Å | the cell's energy in eV above its own minimum, of Hf_Al–Zr_Al(-1) | of Hf_Al–Zr_Al(-2). Brackets mark a point that the curve leaves out, as one charge's electrons are changing their state there or before it, and a dash one that wasn't obtained.", "points": ["-0.94 | -3.31 | 2.632 | (3.948)", "-0.72 | -2.54 | 1.427 | (2.678)", "-0.50 | -1.76 | 0.624 | 1.772", "-0.32 | -1.13 | 0.234 | 1.263", "0.00 | 0.00 | 0.000 | 0.707", "0.25 | 0.88 | 0.097 | 0.451", "0.50 | 1.76 | 0.297 | 0.247", "0.75 | 2.64 | 0.520 | 0.077", "1.00 | 3.52 | 0.812 | 0.000", "1.35 | 4.77 | 1.543 | 0.247", "1.54 | 5.41 | 2.155 | 0.628", "1.77 | 6.21 | 3.235 | 1.428", "1.99 | 7.00 | 4.701 | 2.627"]}, "host_crystal": {"primitive_cell_Å": ["-4.7596 0.0000 0.0000", "2.3798 -4.1219 0.0000", "-2.3798 1.3740 4.3321"], "supercell_matrix": [[-2, -3, -1], [0, 2, -1], [3, 0, -1]], "nearest_image_Å": 12.7, "means_over_directions_in_r²SCAN": {"optical_permittivity": 3.1, "static_permittivity": 10.1, "mean_longitudinal_optical_phonon_meV": 108}, "masses_of_one_band_and_valley_in_HSE06": {"electron": {"density_of_states": 0.38, "harmonic_mean": 0.38}, "hole": {"density_of_states": 2.1, "harmonic_mean": 0.9}}}, "run_times": ["HSE06 relaxation and search for lower electronic states in our DFT code, 3 runs (190 atoms): 24 to 40 s each on one H100.", "HSE06 in our DFT code: both charges' relaxations, the points of both curves, and the searches for lower electronic states (190 atoms): 216 s on one H100.", "HSE06 relaxation of the perfect supercell, and band edges in the primitive cell, in our DFT code (190 atoms): 22 s on one H200.", "HSE06 electron–phonon couplings with the band edges in our DFT code (190 atoms): 113 s on one H100.", "DD-r²SCAN in our DFT code: both charges' relaxations, the points of both curves, and the searches for lower electronic states (190 atoms): 343 s on one H100.", "DD-r²SCAN relaxation of the perfect supercell, and band edges in the primitive cell, in our DFT code (190 atoms): 14 s on one H200.", "HISS in our DFT code: both charges' relaxations, the points of both curves, and the searches for lower electronic states (190 atoms): 367 s on one H100.", "HISS relaxation of the perfect supercell, and band edges in the primitive cell, in our DFT code (190 atoms): 28 s on one H200.", "r²SCAN in our DFT code: both charges' relaxations, the points of both curves, and the searches for lower electronic states (190 atoms): 1,219 s on 32 vCPUs (AMD EPYC 9755).", "r²SCAN relaxation of the perfect supercell, and band edges in the primitive cell, in our DFT code (190 atoms): 12 s on 32 vCPUs (AMD EPYC)."]}